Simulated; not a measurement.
{"material": "amorphous Al₈₅Si₁₀Ta₅ oxide", "family": "amorphous high-κ oxides", "design": {"base": "Al", "second": "Ta", "second_percent": 5, "third": "Si", "third_percent": 10, "fourth": null, "fourth_percent": 0, "nitrogen": 0}, "nominal_atomic_percent": {"Al": 32.69, "O": 61.54, "Si": 3.85, "Ta": 1.92}, "method": "The learned potential PET-MAD-S 1.6 cooled 6 melts of about 100 atoms (starting temperature 3100 to 3500 K) at 68 to 77 K/ps, with its pressure corrected to DFT's, to 45% of their starting temperature, and then to 300 K in a few ps. r²SCAN+rVV10 then relaxed each glass's atoms and volume at 0 K. Springs kept the hot anions from pairing. So fast a quench leaves more disorder than a real glass has, and the composition may really crystallise or unmix. VASP then calculated the cells in r²SCAN+rVV10 at one k-point, without spin. A cell counts as relaxed if no force is over 0.15 eV/Å. A learned potential proposes how the ions follow a strain or a field, and directions in which it slides are pinned. That can leave one cell's modulus a fifth too high. The moduli are Voigt's averages, an upper bound. Neighbours are counted within 1.32 times the cation's usual distance to its three nearest anions, and their means are over the cations. The mean bond length averages each kind of bond's median. The formation energy is from the elements' crystals and molecules, whose runs had their own cutoff and k-meshes, with no correction. The electrons' responses are plain r²SCAN's. The spectrum is of independent electrons on a finer mesh, with the empty bands raised by HSE06's shift. Tauc's line is fitted where α is 30,000 to 200,000 per cm, and no gap is given where it ends well below the cells' lowest transitions. The index is at 633 nm, from ε∞ in a finite field, with that spectrum's dispersion.", "check_against_measurements": {"summary": "Against measurements on dense films and bulk glasses of oxides and oxynitrides, this method's mean error, and its root-mean-square error in a change, were: density 1% low and 5% (45 cases); Young's modulus 18% low and 21% (29 cases); index 1% high and 3% (34 cases); dielectric constant κ 3% low and 37% (76 cases); Tauc gap 13% low and 23% (31 cases, and 1 with no value). Over amorphous materials of all sorts, they were 1% high and 2% for 50 bond lengths, and 1% high and 13% for 53 coordination numbers. No formation energy or thermal conductivity was compared.", "properties": {"density": {"bar": "met", "least_change_taken_as_resolved": "12%"}, "Young's modulus": {"bar": "missed, with an error in a change of 21% (23% among films), against a bar of 11% and 64% for predicting no change", "least_change_taken_as_resolved": "26%"}, "refractive index": {"bar": "missed, with an error in a change of 4.1% among films, against a bar of 3.5% and 19% for predicting no change", "least_change_taken_as_resolved": "7%"}, "dielectric constant κ": {"bar": "missed, with an error in a change of 37% (45% among films), against a bar of 15% and 90% for predicting no change", "least_change_taken_as_resolved": "57%"}, "Tauc gap": {"bar": "missed, with an error in a change of 23%, against a bar of 9% and 39% for predicting no change", "least_change_taken_as_resolved": "26%"}, "mean bond length": {"bar": "missed, with an error in a change of 2.7% among films, against a bar of 2% and 22% for predicting no change", "least_change_taken_as_resolved": "4%"}, "mean coordination number": {"bar": "missed, with an error in a change of 13% (15% among films), against a bar of 10% and 69% for predicting no change", "least_change_taken_as_resolved": "17%"}}}, "density_g_per_cm3": {"mean": 3.487, "standard_error": 0.045, "cells": 6}, "youngs_modulus_gpa": {"mean": 135.566, "standard_error": 7.674, "cells": 6}, "refractive_index": {"mean": 1.684, "standard_error": 0.009, "cells": 4}, "static_dielectric_constant": {"mean": 9.179, "standard_error": 0.528, "cells": 4}, "tauc_gap_ev": {"mean": 5.014, "standard_error": 0.17, "cells": 4}, "mean_coordination": {"mean": 4.615, "standard_error": 0.058, "cells": 6}, "mean_bond_length_angstrom": {"mean": 1.806, "standard_error": 0.006, "cells": 6}, "formation_energy_ev_per_atom": {"mean": -3.172, "standard_error": 0.007, "cells": 6}, "reuss_lower_bound_on_youngs_modulus_gpa": 104.833, "neighbours": {"Al": {"O": {"number": 4.622, "median_distance_angstrom": 1.812}}, "O": {"Al": {"number": 2.449, "median_distance_angstrom": 1.812}, "Si": {"number": 0.251, "median_distance_angstrom": 1.628}, "Ta": {"number": 0.181, "median_distance_angstrom": 1.976}}, "Si": {"O": {"number": 4.043, "median_distance_angstrom": 1.628}}, "Ta": {"O": {"number": 5.583, "median_distance_angstrom": 1.976}}}, "spectrum": {"note": "Near and below the gap it includes the defect states that so fast a quench leaves.", "photon_energy_ev": [4.0, 4.5, 5.0, 5.5, 6.0, 6.5, 7.0, 7.5, 8.0], "epsilon_2": [0.0, 0.0, 0.015, 0.039, 0.127, 0.431, 0.623, 0.846, 1.022]}, "notes_on_the_results": {"remarks": ["HSE06's highest filled and lowest empty levels at Γ, which may be a defect's, lie 4.96, 4.93, 5.30, 4.86 eV apart in the cells. It puts the six levels on each side of the gap 1.18 eV further apart, on average, than r²SCAN does.", "Tauc's line is fitted to the cells' mean r²SCAN spectrum of independent electrons, raised by that much, where α is 30,000 to 200,000 cm⁻¹. α first reaches 10,000 cm⁻¹ at 5.60 eV and 100,000 cm⁻¹ at 6.85 eV.", "The cells' own indices are 1.674, 1.699, 1.663, 1.701, and those cells' mean density is 3.461 g/cm³."]}, "run_times": ["melt and quench on the learned potential PET-MAD-S 1.6 (with VASP's single points, to correct its pressure), 6 runs (99 to 104 atoms): 5,189 to 5,403 s each on 4 vCPUs (AMD EPYC).", "r²SCAN+rVV10 relaxation in VASP, 6 runs (99 to 104 atoms): 254 to 345 s each on 16 vCPUs (AMD EPYC).", "r²SCAN response to a field in VASP, 4 runs (99 to 101 atoms): 646 to 977 s each on 16 vCPUs (AMD EPYC).", "r²SCAN+rVV10 force constants in VASP, 4 runs (99 to 101 atoms): 448 to 662 s each on 16 vCPUs (AMD EPYC, Intel Xeon).", "r²SCAN+rVV10 elastic constants in VASP, 6 runs (99 to 104 atoms): 568 to 913 s each on 16 vCPUs (AMD EPYC, Intel Xeon).", "HSE06 levels in VASP, 4 runs (99 to 101 atoms): 124 to 155 s each on 16 vCPUs (AMD EPYC, Intel Xeon).", "r²SCAN optical spectrum in VASP, 4 runs (99 to 101 atoms): 341 to 500 s each on 16 vCPUs (AMD EPYC)."]}